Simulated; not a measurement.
{"formula": "Cr3SiB4", "space_group": "Pmmm", "property": "electric field gradients and quadrupole couplings", "method": {"name": "r²SCAN", "program": "dft", "known_error": "In our tests on 74 crystals, none a known magnet or with a U, 83 quadrupole couplings lay typically 10% from the measured ones, but small ones can be far off, and in four salts with nearly degenerate d orbitals Fe's Mössbauer splittings were mostly 1.6 to 3 times too large."}, "notes": ["The gradients are for atoms at rest. Vzz is the tensor's principal value of largest size. A coupling is the size of eQVzz/h, for the isotope's tabulated quadrupole moment Q (Stone, IAEA, INDC(NDS)-0833, 2021). A site's number counts its element's sites in the structure's order.", "The gradients are those of the magnetic state, whose order, uneven filling of the orbitals or slight distortion can give a site a gradient or an asymmetry that the structure's symmetry forbids. Where it makes a site's atoms differ, the largest is given. An NQR line leaves out the hyperfine field of that order, which would split it.", "The remaining notes are on the crystal's structure and ground state.", "r²SCAN puts the magnetic metals Cr, Fe and Co too low in energy beside many of their compounds, so one that has been made can seem unstable, most of all where that element is among its competing phases.", "r²SCAN can give a metal moments that are too large, or that the real one lacks, and can choose the wrong order."], "caution": "Some of these results are doubtful; see the notes after them.", "structure": {"cell": {"a": 2.947, "b": 2.927, "c": 7.747}, "sites": [["Cr", "1a", 0, 0, 0], ["Cr", "2r", 0, 0.5, 0.3144], ["Si", "1d", 0.5, 0, 0.5], ["B", "2s", 0.5, 0, 0.2287], ["B", "2t", 0.5, 0.5, 0.1111]], "relaxed_in": "r²SCAN", "starting_structure": "a calculated one from the Open Quantum Materials Database"}, "values": {"sites": {"Cr1": {"Vzz_1e21_V_per_m2": -2.01, "asymmetry": 0.09, "isotope": "53Cr", "quadrupole_coupling_size_MHz": 7.28, "highest_NQR_line_MHz": 3.65}, "Cr2": {"Vzz_1e21_V_per_m2": -2.45, "asymmetry": 0.89, "isotope": "53Cr", "quadrupole_coupling_size_MHz": 8.88, "highest_NQR_line_MHz": 4.99}, "Si": {"Vzz_1e21_V_per_m2": -1.17, "asymmetry": 0.43}, "B1": {"Vzz_1e21_V_per_m2": 0.51, "asymmetry": 0.5, "Vzz_axis": "along c", "isotope": "11B", "quadrupole_coupling_size_MHz": 0.505, "highest_NQR_line_MHz": 0.263}, "B2": {"Vzz_1e21_V_per_m2": -0.17, "asymmetry": 0.11, "Vzz_axis": "along c (towards a neighbouring B)", "isotope": "11B", "quadrupole_coupling_size_MHz": 0.17, "highest_NQR_line_MHz": 0.085}}}, "ground_state": {"method": "r²SCAN", "program": "dft", "energy_above_hull_meV_per_atom": 36, "magnetic_order": "antiferromagnetic"}, "notes_on_the_results": {"notes": ["By Löwdin's projections, B1's p orbital along the axis of Vzz holds 0.85 electrons, and the two across it 0.91 each on average; B2's p orbital along the axis of Vzz holds 0.87 electrons, and the two across it 0.88 each on average. These counts move charge from anions to cations, so they compare only between sites with like neighbours, and to about 0.03 electron. In our tests an imbalance of under 0.2 electron followed the gradient poorly.", "At Cr1, Cr2 and Si, a coarser mesh of k-points may change the gradient by up to a quarter, or by 0.04 × 10²¹ V/m² where it is small.", "Where the asymmetry is near 1, Vzz's sign and axis say little."]}, "run_times": {"this_property": ["r²SCAN single point with electric field gradients, 2 runs (16 atoms, spin-polarised): 48 s (1,344 k-points) and 55 s (650 k-points) on 16 vCPUs (AMD EPYC).", "r²SCAN single point (16 atoms, 650 k-points, spin-polarised): 44 s on 16 vCPUs (AMD EPYC).", "Together these used 39 vCPU-minutes."]}}